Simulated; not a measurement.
{"formula": "AlSCl7", "space_group": "Pc", "property": "effective masses", "method": {"name": "r²SCAN+rVV10 without spin–orbit coupling or phonons, as the bare bands' conductivity masses, averaged over each edge's carriers at 300 K", "program": "The DFT code and BoltzTraP2 26.3.1"}, "notes": ["A carrier's mass is the harmonic mean over directions.", "The distance to the next band is the least at one k-point, among the states within 0.1 eV of the edge.", "A density-of-states mass gives the effective density of states at 300 K, and can lie under the conductivity mass where a band isn't parabolic.", "Coordinates of k are in the reciprocal axes of the conventional cell.", "The remaining notes are on the crystal's structure and ground state.", "In a crystal of molecules, the gap in r²SCAN+rVV10 was typically 35 to 45% narrower than by G₀W₀ in our tests."], "structure": {"cell": {"a": 6.55, "b": 6.236, "c": 12.292, "beta": 102.38}, "sites": [["Al", "2a", 0, 0.0054, 0], ["S", "2a", 0.3429, 0.4179, 0.1602], ["Cl", "2a", 0.2744, 0.3763, 0.7729], ["Cl", "2a", 0.3106, 0.0788, 0.9778], ["Cl", "2a", 0.5152, 0.1991, 0.2594], ["Cl", "2a", 0.565, 0.426, 0.6005], ["Cl", "2a", 0.7739, 0.1606, 0.8736], ["Cl", "2a", 0.9739, 0.1225, 0.1609], ["Cl", "2a", 0.9635, 0.3364, 0.4913]], "relaxed_in": "r²SCAN+rVV10", "starting_structure": "a calculated one from the Materials Project"}, "values": {"electron_mass_mₑ": 19, "electron_masses_by_direction_mₑ": {"along b": 17, "at 3° from [101]": 20, "at 21° from a": 21}, "electron_density_of_states_mass_mₑ": 16, "effective_density_of_conduction_states_at_300_K_per_cm3": 1.7e+21, "conduction_bottom_at": "near k = (0.5, 0.2, 0)", "distance_to_the_next_conduction_band_eV": 0.0, "hole_mass_mₑ": 5.7, "hole_masses_by_direction_mₑ": {"at 4° from c": 2.8, "along b": 11, "at 4° from the normal to the bc plane": 14}, "hole_density_of_states_mass_mₑ": 8.4, "effective_density_of_valence_states_at_300_K_per_cm3": 6.1e+20, "valence_top_at": "near k = (0, 0.33, 0)", "distance_to_the_next_valence_band_eV": 0.0}, "ground_state": {"method": "r²SCAN+rVV10", "program": "dft", "energy_above_hull_meV_per_atom": 0, "magnetic_order": "none"}, "notes_on_the_results": {"on_the_method": {"known_error": "We have no test on crystals of molecules or on bands as narrow as its electrons' and holes', whose masses depend strongly on the functional, and whose real carriers often hop as small polarons."}}, "run_times": {"this_property": ["r²SCAN+rVV10 single point with band energies, 6 runs (18 atoms, 24 k-points): from 10 s (bands at 16 k-points) to 47 s (bands at 320 k-points) on 16 vCPUs (AMD EPYC), summing to 2.8 min.", "r²SCAN+rVV10 single point with band energies (18 atoms, 24 k-points, bands at 1 k-point): 17 s on 4 vCPUs (AMD EPYC).", "BoltzTraP2, band interpolation and Boltzmann transport (18 atoms, 12 bands, 462 irreducible k-points): 17 s on 4 vCPUs (Intel Xeon).", "Together these used 47 vCPU-minutes."]}}